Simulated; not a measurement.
{"formula": "Rb3Mo2Cl9", "space_group": "P6_3/mmc", "property": "band gap", "method": {"name": "HSE06, without phonons or spin–orbit coupling", "program": "dft", "known_error": "In our one test on a magnet of a 4d or 5d metal HSE06's gap was about 2 eV wider than the measured one, and in 44 magnetic insulators of 3d metals it missed by 0.7 eV on average."}, "notes": ["Whether the gap is direct is judged in the zone of the magnetic cell, which is twice as large as the crystal's primitive cell and folds its bands.", "Excitations within a partly filled d shell can absorb light far below this gap.", "An atomic sphere holds only a third to three quarters of a 4d or 5d ion's spin.", "The remaining notes are on the crystal's structure and ground state.", "r²SCAN+U+rVV10 can choose the wrong magnetic order, or give one to a crystal that really has none."], "caution": "The crystal's structure or ground state is in some doubt; see the notes after the results.", "structure": {"cell": {"a": 7.033, "c": 17.808}, "sites": [["Rb", "2b", 0, 0, 0.25], ["Rb", "4f", "1/3", "2/3", 0.0692], ["Mo", "4f", "1/3", "2/3", 0.6617], ["Cl", "6h", 0.5024, 1.0048, 0.25], ["Cl", "12k", 0.1689, 0.3378, 0.5875]], "relaxed_in": "r²SCAN+U+rVV10 (U = 2.7 eV on Mo)", "starting_structure": "a measured one from the Crystallography Open Database"}, "values": {"band_gap_eV": 3.51, "gap_type": "indirect", "least_direct_gap_eV": 3.62, "sizes_of_the_largest_moments_within_atomic_spheres_μB": {"Mo": 1.96}}, "ground_state": {"method": "r²SCAN+U+rVV10", "program": "dft", "energy_above_hull_meV_per_atom": 0, "band_gap_eV": 3.56, "magnetic_order": "antiferromagnetic"}, "notes_on_the_results": {"notes": ["The remaining notes are on the crystal's structure and ground state.", "The gap in r²SCAN+U+rVV10 may be too narrow, but a U on Mo or W can also open a gap in a crystal that is really a metal.", "A U works against bonds between atoms of Mo or W, and favours moments in their place: in our tests with r²SCAN, it removed the pairs of MoO₂'s measured structure, and took the real La₂Mo₂O₇ from 9 to 67 meV per atom above the hull. Here such atoms have moments and lie near enough to bond, so those moments, the structure and any gap may be false, and the crystal may seem more stable than it is."]}, "run_times": {"this_property": ["HSE06 single point with band energies (56 atoms, 4 k-points, bands at 3 k-points, spin-polarised): 1.9 min on 32 vCPUs (AMD EPYC).", "PBEsol+U single point (56 atoms, 2 k-points, spin-polarised): 29 s on 4 vCPUs (AMD EPYC).", "HSE06 single point (56 atoms, 4 k-points, spin-polarised): 11 min on 32 vCPUs (AMD EPYC).", "Together these used 6.8 vCPU-hours."]}}